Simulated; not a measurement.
{"formula": "CaY2Cu", "space_group": "P4/mmm", "property": "electric field gradients and quadrupole couplings", "method": {"name": "r²SCAN", "program": "dft", "known_error": "In our tests on 74 crystals, 83 quadrupole couplings of various elements lay typically 10% from the measured ones, and within 25% four times in five, though small ones can be far off."}, "notes": ["The gradients are for atoms at rest. Vzz is the tensor's principal value of largest size. A coupling is the size of eQVzz/h, for the isotope's tabulated quadrupole moment Q (Stone, IAEA, INDC(NDS)-0833, 2021)."], "caution": "Some of these results are doubtful; see the notes after them.", "values": {"sites": {"Ca": {"Vzz_1e21_V_per_m2": -1.83, "asymmetry": 0.0, "isotope": "43Ca", "quadrupole_coupling_size_MHz": 1.81, "highest_NQR_line_MHz": 0.388}, "Y": {"Vzz_1e21_V_per_m2": 0.97, "asymmetry": 0.0}, "Cu": {"Vzz_1e21_V_per_m2": 0.87, "asymmetry": 0.0, "Vzz_axis": "along c", "isotope": "63Cu", "quadrupole_coupling_size_MHz": 4.63, "highest_NQR_line_MHz": 2.32}}}, "structure": {"cell": {"a": 3.538, "c": 9.321}, "sites": [["Ca", "1a", 0, 0, 0], ["Y", "2h", 0.5, 0.5, 0.3248], ["Cu", "1b", 0, 0, 0.5]], "relaxed_in": "r²SCAN", "starting_structure": "a calculated one from the Alexandria database"}, "ground_state": {"method": "r²SCAN", "program": "dft", "energy_above_hull_meV_per_atom": 81, "magnetic_order": "none"}, "notes_on_the_results": {"notes": ["By Löwdin's projections, Cu's d orbitals hold 9.69 electrons, and dxy + dx²−y² − (dxz + dyz)/2 − dz² is 0.00, with z along the axis of Vzz. These counts move charge from anions to cations, so they compare only between sites with like neighbours, and to about 0.03 electron. A positive imbalance makes Vzz more positive, but uneven p orbitals, which aren't counted, often outweigh it.", "At Ca and Y, a coarser mesh of k-points may change the gradient by up to a quarter, or by 0.04 × 10²¹ V/m² where it is small."]}, "run_times": {"this_property": ["r²SCAN single point with electric field gradients (4 atoms, 8,464 k-points): 17 s on 16 vCPUs (AMD EPYC).", "r²SCAN single point with electric field gradients (4 atoms, 3,380 k-points): 24 s on 4 vCPUs (AMD EPYC).", "r²SCAN single point (4 atoms, 1,690 k-points): 19 s on 4 vCPUs (AMD EPYC).", "Together these used 7.4 vCPU-minutes."]}}